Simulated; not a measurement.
{"formula": "SrMnTeO6", "space_group": "P312", "property": "relaxed structure and formation energy", "method": {"name": "r²SCAN+U (U = 1.7 eV on Mn)", "program": "dft", "known_error": "On oxides and halides with a U in our tests, it missed measured formation enthalpies by 0.03 eV per atom and volumes by 1% on average. Its competing phases and elements may have used one too. Put on one zero, their energies agreed within 0.13 meV per atom in nine of ten, but about one magnetic run in fifty ended in another state."}, "notes": ["A learned potential took the relaxation's first steps, and DFT finished it. No distortion of lower symmetry was looked for, except any that an order of spins or orbitals brings, so the crystal may be unstable against one.", "The values with spin–orbit coupling rest on a further run, with no atom moved and the spins started along c. All the others leave it out.", "The hull is built from a list of measured and predicted phases of these elements, in the same method. Most of those were relaxed by a learned potential and then loosely by DFT, which in a few left the potential's cell as it was.", "The energies of the metals with a U, and of O₂, F₂ and Cl₂, each have a shift that is fitted to measured formation enthalpies.", "The formation energy is relative to fcc Sr (ferromagnetic in r²SCAN, unlike the real metal; the moments lower that metal by about 8 meV per Sr atom), Mn's fitted energy, trigonal Te and O₂'s fitted energy.", "Its gap is called direct or indirect in the zone of the magnetic cell, which is 4 times as large as the crystal's primitive cell and folds its bands.", "In our tests on oxides, the gap in r²SCAN with a U missed measured ones by 0.5 eV on average, and was about as often too wide as too narrow.", "r²SCAN+U can choose the wrong magnetic order, or give one to a crystal that really has none."], "structure": {"cell": {"a": 5.084, "c": 5.42}, "sites": [["Sr", "1a", 0, 0, 0], ["Mn", "1d", "1/3", "2/3", 0.5], ["Te", "1f", "2/3", "1/3", 0.5], ["O", "6l", 0.0029, 0.3803, 0.6977]], "relaxed_in": "r²SCAN+U (U = 1.7 eV on Mn)", "before_relaxation": {"source": "a calculated one from the Alexandria database", "space_group": "P312", "cell": {"a": 5.163, "c": 5.463}, "sites": [["Sr", "1a", 0, 0, 0], ["Mn", "1d", "1/3", "2/3", 0.5], ["Te", "1f", "2/3", "1/3", 0.5], ["O", "6l", 0.0017, 0.3803, 0.6998]]}}, "values": {"formation_energy_eV_per_atom": -2.058, "energy_above_hull_meV_per_atom": 0, "band_gap_eV": 2.99, "gap_is_direct": false, "least_direct_gap_eV": 3.04, "density_g_per_cm3": 5.01, "volume_Å3_per_atom": 13.48, "magnetic_order": "antiferromagnetic", "kind_of_order_is_decided_in_this_method": true, "net_moment_μB_per_formula_unit": 0.0, "formation_energy_with_spin_orbit_eV_per_atom": -2.05, "band_gap_with_spin_orbit_eV": 2.98, "dimensions_of_bonding": 3, "is_polar": false, "nearest_neighbours_Å": {"Mn–O": 1.91, "Te–O": 1.93, "Sr–O": 2.53}, "neighbours": {"Sr": "6 O at 2.53 Å [SrO₆ octahedron, angles 83 to 98°]", "Mn": "6 O at 1.91 Å [MnO₆ octahedron, angles 81 to 97°]", "Te": "6 O at 1.93 Å [TeO₆ octahedron, angles 80 to 97°]", "O": "1 Mn at 1.91 Å, 1 Te at 1.93 Å (Mn–O–Te 100°) and 1 Sr at 2.53 Å"}, "shortest_distances_of_other_pairs_Å": {"Sr–Mn": 4.0}, "lowest_mixture_of_other_formulas": [{"formula": "SrTeO4", "space_group": "Pbcn", "share_of_atoms": 0.667, "formation_energy_eV_per_atom": -2.061, "structure_is_from": "the Materials Project"}, {"formula": "MnO2", "space_group": "P4_2/mnm", "share_of_atoms": 0.333, "formation_energy_eV_per_atom": -1.836, "structure_is_from": "the Materials Project"}], "energy_above_that_mixture_meV_per_atom": -72}, "notes_on_the_results": {"notes": ["The lowest orders that were compared lie within 1 meV per magnetic atom of each other, so in this method the crystal would order only below about 10 K, if at all, unless other pairs of spins couple more strongly.", "Through its 6 O, Sr shares corners with 6 Mn and 6 Te. Through its 6 O, Mn shares edges with 3 Te, and corners with 6 Sr. Through its 6 O, Te shares edges with 3 Mn, and corners with 6 Sr.", "Learned potentials relaxed some other structures of this formula and put them higher, and DFT didn't calculate them. The nearest is in space group P-6, and is estimated to lie about 295 meV per atom higher.", "The relaxed crystal is itself among the listed phases, one from Alexandria.", "Occupations of the d shells' natural orbitals, out of 1 for each spin, with U = 1.7 eV on Mn: Mn, majority 0.99 × 3, 0.48 × 2 and minority 0.32 × 2, 0.13 × 2, 0.10."]}, "run_times": {"relaxation_and_ground_state": ["The learned potential PET-OMat, first guess at the structure, which DFT may not use (9 atoms): 6 s on 4 vCPUs (AMD EPYC).", "r²SCAN+U single point, 7 runs (spin-polarised): from 8 s (9 atoms, 4×4×4 k-mesh, light settings) to 25 s (9 atoms, 448 k-points) on 4 vCPUs (Intel Xeon), summing to 2.0 min.", "r²SCAN+U single point, 3 runs (spin-polarised): from 11 s (36 atoms, 16 k-points, light settings) to 53 s (36 atoms, 128 k-points) on 16 vCPUs (AMD EPYC), summing to 1.7 min.", "r²SCAN+U relaxation (9 atoms, 81 k-points, spin-polarised, 6 steps): 10 s on 4 vCPUs (AMD EPYC 9R45).", "r²SCAN+U single point (9 atoms, 4×4×4 k-mesh, light settings): 15 s on 4 vCPUs (Intel Xeon Platinum 8175M).", "r²SCAN+U single point with band energies, 2 runs (36 atoms, 128 k-points, spin-polarised): 5 s (bands at 19 k-points) and 6 s (bands at 42 k-points) on one H100 GPU.", "r²SCAN+U single point with band energies (36 atoms, 16 k-points, bands at 11 k-points, spin-polarised): 71 s on 4 vCPUs (Intel Xeon 6975P-C).", "r²SCAN+U+SOC single point with band energies (36 atoms, 16 k-points, bands at 11 k-points): 24 min on 4 vCPUs (Intel Xeon 6975P-C).", "Together these used 2.3 vCPU-hours and 12 s of an H100."]}}